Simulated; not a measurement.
{"formula": "Cu2HgSnSeS3", "space_group": "Cm", "property": "point defect", "of": {"defect": "Er on Hg's site"}, "method": {"name": "HSE06 supercell at one k-point, with the atoms held where r²SCAN left them after a search in PBEsol, and corrected for its size, with the 4f electrons of Er held in the core, as many as Er³⁺ has", "program": "VASP 6.6.1, with our DFT code for the band gap and the permittivities, and pydefect 0.10.1 for the correction", "known_error": "This sort of defect wasn't checked systematically, but donors' levels deeper than 0.1 eV were 0.3 eV from measured ones on average, and anion vacancies' 0.5 eV; any level at which the 4f shell of Er gains or loses an electron is missing, and so is any charge that needs one; those tests had no host whose gap r²SCAN closes."}, "notes": ["Charges from +1 to −1 were calculated, in a supercell of 48 atoms whose images lie 10.5 Å apart. There, at one mean-value k-point, away from Γ, VASP relaxed eleven defect structures with PBEsol, and then, with r²SCAN, the best at each charge that the defect held. A relaxation stops, often at its first step in the second functional, once it is predicted to gain under 4 meV more in the first or 8 meV in the second, and that gain is counted. One that runs out of steps may have up to 50 meV left. The size correction (after Kumagai and Oba) uses a static permittivity of 14.2 to 17.0 by axis, from our DFT code's perturbation theory with r²SCAN. That functional gives this crystal next to no gap, so the permittivity is a rough one, from a coarse k-mesh that avoids the points of high symmetry.", "The 4f electrons of Er are held in the core, so any band edge, level or trapping that they would bring is left out.", "A shallow level's depth isn't the hybrid's own, since the model takes its mass and permittivity from the study in r²SCAN.", "The remaining notes are on the crystal's structure and ground state.", "r²SCAN puts Cu's and Ag's filled d levels too high, so such a compound's gap is typically 0.6 to 1.1 eV too narrow, and can close."], "caution": "Some of these results are doubtful; see the notes after them.", "values": {"host_band_gap_eV": 0.62, "stable_charges": [1, 0], "transition_levels": [{"charges": "+1/0", "above_valence_band_eV": 0.62, "below_conduction_band_eV": 0.0, "kind": "shallow donor"}]}, "structure": {"cell": {"a": 7.993, "b": 7.996, "c": 6.811, "beta": 125.59}, "sites": [["Cu", "4b", 0, 0.2354, 0], ["Hg", "2a", 0.4927, 0, 0.4815], ["Sn", "2a", 0.9855, 0, 0.4834], ["Se", "2a", 0.3779, 0, 0.7762], ["S", "2a", 0.8892, 0, 0.7654], ["S", "4b", 0.351, 0.2607, 0.2053]], "relaxed_in": "r²SCAN", "starting_structure": "a calculated one from the Open Quantum Materials Database"}, "ground_state": {"method": "r²SCAN", "program": "our DFT code", "energy_above_hull_meV_per_atom": 26, "magnetic_order": "none"}, "notes_on_the_results": {"notes": ["VASP then ran HSE06 on two of the defect's structures and on the perfect cell, with the atoms held. Those are the states that were stable in r²SCAN or might become so, and the hybrid hasn't tested any other charge. The valence-band top is the perfect cell's highest level, moved by r²SCAN's step from its k-point to the true top, and the gap of 0.6 eV is HSE06's by our DFT code. Spin–orbit coupling is left out, and may narrow that gap by up to a few tenths of an eV.", "As the Fermi level rises through the gap, the defect's charge goes from +1 to 0. (+1/0) is shallow: no deeper state of its electron was found, and a hydrogen-like model with a calculated band mass of 0.1 free-electron masses binds it by under 0.01 eV. No negative state was found to be stable in the gap.", "Counting from the valence-band top, the study from r²SCAN's energies, in the same gap, has (+1/0) shallow, under 0.01 eV from the conduction-band bottom by a hydrogen-like model.", "At a charge of +1, it has 3 S at 2.57 to 2.61 Å and 1 Se at 2.70 Å, where Hg had 3 S at 2.58 Å and 1 Se at 2.65 Å.", "In HSE06 some of the charge is in a band at a charge of 0, so that state is left out.", "These further numbers aren't settled. A state at a charge of 0 isn't counted, since some of the charge is in a band. If it is counted, then by HSE06's own states, at +1 and 0, (+1/0) lies 0.89 eV inside the conduction band. The energy of so spread an electron depends on the cell. At its one k-point, the perfect crystal's lowest empty level lies 1.13 eV above the conduction-band bottom, and the electron gains up to 0.12 eV by exchange with itself.", "With so narrow a gap in r²SCAN the bands are far from parabolic, so the band mass is rough, and so is a shallow level's depth. Only the nearest neighbours are listed, so longer bonds may be left out.", "In r²SCAN the crystal's bands meet or nearly do, so its step to the valence-band top is rough."]}, "run_times": {"this_property": ["Our DFT code, r²SCAN single point (8 atoms, 60 k-points): 6 s on 4 vCPUs (AMD EPYC).", "Our DFT code, HSE06 single point with band energies, 2 runs (8 atoms, 80 k-points): 1.7 min (bands at 5 k-points) and 2.6 min (bands at 2 k-points) on 16 vCPUs (Intel Xeon).", "Our DFT code, HSE06 single point (8 atoms, 80 k-points): 80 s on 16 vCPUs (Intel Xeon).", "Our DFT code, r²SCAN single point with band energies (8 atoms, 5×5×5 k-mesh, bands at 4 k-points): 12 s on 4 vCPUs (AMD EPYC).", "Our DFT code, r²SCAN DFPT permittivity and Born charges with their ground state (8 atoms, 48 k-points): 3.1 min on 16 vCPUs (Intel Xeon).", "Our DFT code, r²SCAN DFPT Γ-point phonons with their ground state (8 atoms, 48 k-points): 11 min on 16 vCPUs (Intel Xeon).", "pydefect, finite-size charge corrections, 11 runs: 2 to 3 s each on 4 vCPUs (AMD EPYC), summing to 24 s.", "Its runs, timed or not, include those on the perfect crystal, and the semilocal search for the defect's structures."]}}